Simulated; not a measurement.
{"material": "amorphous SiO₂/largely crystalline HfO₂ with an oxide layer of 75% Y and 25% W", "family": "dipole layers between amorphous silica and largely crystalline hafnia", "design": {"dopant": "Y", "codopant": "W", "share": 25}, "added_cations_1e14_per_cm2": {"W": 1.81, "Y": 5.44}, "method": "Learned potentials made this structure. NEP89 quenched the two films, and PET-MAD relaxed them, and then, with every mass set to 25 u, melted the middle of the stack at 5000 K, held it at 3200 K for 4.5 ps, cooled it to 1400 K in 9 ps and then to 100 K, and relaxed it. r²SCAN at 500 eV (PAW, Γ point, dipole correction) then relaxed it for up to 12 steps, towards 0.12 eV/Å. Atoms tagged 0 stayed where the potentials put them, and those tagged 2 moved as one body. The undoped stacks' and crystalline oxides' values were calculated beforehand in the DFT code, with the same PAW files. A threshold shift is the vacuum step of a blank, which is the same stack with a layer of HfO₂, less this stack's.", "check_against_measurements": "This method missed its check: for six elements, differences between mean shifts were 0.32 V off, where 0.25 was allowed and predicting no change gives 0.44. That supports a large change's direction, and not its size. The other quantities are unchecked. No measured shift was compared for W. Measured with Y alone, in other stacks: −0.14 V for 0.1 nm of its oxide, and −0.22 V for 0.7 nm (Zheng et al., IEEE Transactions on Electron Devices, 2022).", "limits": "There is no silicon channel, gate metal or fixed charge, and the layer was put at the interface by hand. The potentials have no explicit long-range electrostatics. PET-MAD's energies favour large dipoles more than r²SCAN's do, so it probably exaggerates differences between layers. The slab's free faces can set its gap. The melt's height is fixed by an assumed volume for each oxide, which the added thickness mostly repeats.", "note": "This is one small glass. Its step scatters from glass to glass by 0.6 to 1.2 V, depending on the layer, so only the mean of many is a prediction. A state's shares are as the DFT code divides it among the atoms, and another division would give other shares.", "zero_of_the_shifts": "The blank only adds HfO₂ to HfO₂, which should shift nothing, yet its vacuum step lies 0.26 ± 0.05 V from that of the stack with no layer, for an unknown cause. So the zero of these shifts is unsure by about that much, and those from the blank were mostly more negative than the measured ones.", "threshold_shift_of_all_cells_V": {"mean": -0.401, "standard_error": 0.072, "cells": 128, "mean_from_the_stack_with_no_layer": -0.137}, "r2SCAN": {"vacuum_step_hafnia_less_silica_eV": 0.571, "slab_gap_eV": 1.614, "highest_filled_state_shares": {"O": 0.95, "Si": 0.0, "Hf": 0.05, "Y": 0.0, "W": 0.0}, "lowest_empty_state_shares": {"O": 0.41, "Si": 0.03, "Hf": 0.0, "Y": 0.0, "W": 0.56}, "threshold_shift_V": -2.032, "largest_force_left_eV_per_angstrom": 0.111, "dopants": {"W": {"effective_coordination_number": 5.03, "oxygen_bond_angstrom": 1.869, "share_of_its_oxygens_on_Si": 0.45, "share_of_its_oxygens_on_Hf": 0.36}, "Y": {"effective_coordination_number": 5.55, "oxygen_bond_angstrom": 2.254, "share_of_its_oxygens_on_Si": 0.39, "share_of_its_oxygens_on_Hf": 0.64}}, "Si_O_Si_bridges": 39, "oxygens_on_one_Si": 17, "O_O_bonds": 0}, "structure_from_the_learned_potentials": {"cell_angstrom": [10.5, 10.5, 30.0], "elements": "O Si O O O O O O O O O O O Si Si Si O O Si Si O O O O Si Si O Si Si O Si O Si O O O O Si O Si Si O O O Si O O O O O Si O O O O O O O Si O Si O Si O O Si Si Si Si O O O Hf O O Hf Hf O O O O O O O O O O O O Hf O O O Hf O Hf O O O O O O Hf O Hf O O Hf Hf Hf O O Hf O O O Hf Hf O O O O Hf O Hf Hf O Hf O Hf O Hf O O Hf Hf O O O Hf O O O Hf Y Y O O O Y O O O O O O Y O O O O Y Y O O W W", "tags": "01100111000100001100110111110001100100111000001010010110000111100011001111121122222111212221111211212221112211212222112211212122112221122211121211111111111111111111111", "positions_angstrom": [[9.02, 7.674, 6.26], [8.512, 9.467, 12.49], [3.413, 9.528, 13.104], [6.569, 7.898, 8.87], [5.704, 0.952, 7.911], [1.736, 0.854, 12.988], [7.553, 5.996, 12.41], [2.744, 1.887, 9.441], [7.184, 9.766, 6.322], [5.627, 4.313, 5.694], [6.888, 3.154, 7.578], [0.67, 2.531, 10.777], [9.786, 10.264, 6.219], [10.114, 6.482, 6.598], [3.222, 9.884, 6.54], [6.782, 3.162, 5.95], [8.588, 5.86, 14.879], [8.309, 8.268, 13.582], [4.653, 4.762, 6.959], [9.652, 3.538, 6.234], [5.649, 6.148, 10.57], [1.027, 8.711, 12.356], [3.261, 10.345, 8.092], [5.89, 2.52, 9.949], [5.944, 5.904, 12.185], [1.733, 5.991, 9.65], [2.142, 10.112, 10.56], [8.607, 6.63, 13.472], [9.175, 4.836, 8.856], [6.327, 1.685, 5.46], [5.993, 0.391, 6.387], [8.334, 8.739, 10.973], [2.066, 9.964, 12.24], [0.166, 2.249, 6.093], [3.303, 5.57, 6.535], [8.332, 2.183, 11.041], [5.41, 5.811, 7.925], [2.508, 6.942, 6.952], [7.471, 3.156, 16.396], [4.365, 3.235, 12.554], [7.619, 9.016, 9.54], [2.224, 7.022, 8.544], [3.272, 8.268, 6.459], [9.987, 6.098, 8.19], [8.67, 9.215, 6.75], [1.891, 0.118, 5.918], [5.171, 6.901, 13.136], [4.352, 3.371, 7.796], [5.274, 1.797, 12.23], [10.084, 5.055, 5.787], [0.534, 0.724, 6.622], [9.642, 4.44, 10.342], [1.067, 7.062, 6.24], [3.214, 3.508, 11.417], [5.504, 4.353, 12.438], [8.748, 9.251, 8.372], [8.274, 3.358, 5.378], [9.363, 3.619, 7.817], [5.638, 2.512, 8.384], [1.911, 4.45, 9.378], [7.244, 1.62, 15.922], [1.47, 6.504, 11.072], [9.758, 3.138, 11.339], [4.597, 10.316, 5.82], [0.81, 0.624, 8.251], [6.348, 6.304, 9.125], [2.13, 3.059, 10.329], [1.055, 7.121, 12.602], [2.168, 0.381, 9.141], [7.698, 5.417, 9.12], [6.791, 10.444, 9.919], [9.795, 3.262, 12.892], [10.301, 1.933, 19.265], [6.86, 8.71, 16.711], [7.173, 0.04, 12.438], [1.948, 0.796, 24.189], [1.847, 9.619, 20.355], [8.888, 8.617, 18.747], [3.697, 7.195, 24.621], [3.697, 10.002, 24.561], [7.196, 10.004, 24.569], [7.199, 1.945, 24.62], [3.698, 4.752, 24.567], [5.416, 3.929, 18.787], [7.181, 3.619, 20.912], [5.567, 8.77, 18.818], [8.938, 4.799, 22.613], [8.993, 3.609, 18.76], [8.947, 7.52, 22.805], [8.947, 0.798, 24.191], [5.446, 10.047, 22.608], [2.769, 5.294, 18.589], [1.555, 8.426, 18.749], [5.412, 9.86, 20.452], [0.15, 8.604, 21.028], [1.948, 6.047, 24.194], [5.727, 1.086, 15.545], [3.735, 9.714, 16.25], [8.937, 10.048, 22.607], [0.098, 3.479, 20.958], [7.196, 4.755, 24.575], [5.447, 4.799, 22.612], [5.449, 0.797, 24.193], [0.305, 8.648, 16.555], [8.987, 4.866, 20.384], [3.698, 8.971, 20.976], [3.698, 1.943, 24.619], [0.198, 3.383, 23.093], [9.009, 4.678, 16.412], [1.857, 4.485, 20.21], [1.945, 4.794, 22.611], [7.324, 0.768, 17.366], [3.7, 8.633, 23.09], [1.948, 2.268, 22.802], [5.448, 7.52, 22.808], [1.945, 10.043, 22.606], [1.719, 10.107, 17.218], [6.941, 7.216, 18.39], [0.196, 10.002, 24.559], [0.199, 7.195, 24.619], [2.529, 0.281, 18.877], [8.461, 1.082, 19.843], [0.198, 8.632, 23.089], [5.415, 0.8, 19.113], [7.198, 3.388, 23.096], [9.062, 9.773, 20.464], [7.199, 7.196, 24.622], [3.698, 3.384, 23.093], [0.447, 5.534, 16.92], [5.52, 10.096, 17.267], [0.2, 1.944, 24.618], [8.946, 6.049, 24.196], [5.45, 2.27, 22.807], [6.175, 5.896, 17.078], [0.101, 7.126, 18.085], [5.449, 6.048, 24.197], [8.948, 2.272, 22.805], [0.197, 4.753, 24.564], [7.19, 9.052, 20.976], [5.537, 4.916, 20.48], [3.689, 3.971, 20.963], [1.948, 7.517, 22.804], [5.019, 6.407, 19.248], [7.197, 8.637, 23.093], [10.438, 1.622, 14.193], [8.879, 9.693, 16.692], [1.815, 1.187, 15.828], [0.216, 5.87, 19.846], [8.702, 6.274, 17.767], [3.787, 7.728, 14.473], [7.4, 6.111, 20.147], [10.31, 3.297, 15.778], [1.444, 3.068, 18.809], [0.35, 0.538, 20.548], [9.646, 0.002, 12.794], [3.687, 2.955, 13.941], [1.738, 3.729, 16.755], [10.423, 0.606, 17.729], [10.077, 6.536, 12.788], [8.481, 0.933, 15.134], [2.119, 6.697, 13.682], [3.58, 0.89, 14.539], [6.972, 2.447, 18.853], [3.738, 6.751, 16.484], [3.934, 4.032, 16.566], [4.404, 5.464, 17.54], [6.743, 1.296, 11.185]]}, "structure_after_r2SCAN": {"cell_angstrom": [10.5, 10.5, 30.0], "elements": "O Si O O O O O O O O O O O Si Si Si O O Si Si O O O O Si Si O Si Si O Si O Si O O O O Si O Si Si O O O Si O O O O O Si O O O O O O O Si O Si O Si O O Si Si Si Si O O O Hf O O Hf Hf O O O O O O O O O O O O Hf O O O Hf O Hf O O O O O O Hf O Hf O O Hf Hf Hf O O Hf O O O Hf Hf O O O O Hf O Hf Hf O Hf O Hf O Hf O O Hf Hf O O O Hf O O O Hf Y Y O O O Y O O O O O O Y O O O O Y Y O O W W", "tags": "01100111000100001100110111110001100100111000001010010110000111100011001111121122222111212221111211212221112211212222112211212122112221122211121211111111111111111111111", "positions_angstrom": [[9.02, 7.674, 6.26], [8.493, 9.4, 12.422], [3.395, 9.462, 12.903], [6.569, 7.898, 8.87], [5.704, 0.952, 7.911], [1.674, 0.771, 12.808], [7.605, 5.949, 12.302], [2.791, 1.85, 9.46], [7.184, 9.766, 6.322], [5.627, 4.313, 5.694], [6.888, 3.154, 7.578], [0.702, 2.542, 10.713], [9.786, 10.264, 6.219], [10.114, 6.482, 6.598], [3.222, 9.884, 6.54], [6.782, 3.162, 5.95], [8.448, 5.809, 14.831], [8.335, 8.224, 13.55], [4.653, 4.762, 6.959], [9.652, 3.538, 6.234], [5.626, 6.102, 10.544], [0.998, 8.596, 12.312], [3.261, 10.345, 8.092], [5.928, 2.521, 9.935], [5.987, 5.897, 12.149], [1.755, 5.95, 9.619], [2.074, 9.996, 10.462], [8.597, 6.563, 13.439], [9.175, 4.836, 8.856], [6.327, 1.685, 5.46], [5.993, 0.391, 6.387], [8.292, 8.647, 10.938], [2.01, 9.859, 12.123], [0.166, 2.249, 6.093], [3.303, 5.57, 6.535], [8.369, 2.156, 11.033], [5.41, 5.811, 7.925], [2.508, 6.942, 6.952], [7.274, 2.991, 16.034], [4.361, 3.253, 12.48], [7.608, 9.012, 9.524], [2.224, 7.022, 8.544], [3.272, 8.268, 6.459], [9.987, 6.098, 8.19], [8.67, 9.215, 6.75], [1.891, 0.118, 5.918], [5.306, 6.983, 13.057], [4.352, 3.371, 7.796], [5.311, 1.822, 12.189], [10.084, 5.055, 5.787], [0.534, 0.724, 6.622], [9.647, 4.426, 10.327], [1.067, 7.062, 6.24], [3.301, 3.589, 11.266], [5.495, 4.379, 12.486], [8.748, 9.251, 8.372], [8.274, 3.358, 5.378], [9.363, 3.619, 7.817], [5.638, 2.512, 8.384], [1.919, 4.421, 9.276], [7.092, 1.454, 15.576], [1.421, 6.395, 11.038], [9.79, 3.122, 11.31], [4.597, 10.316, 5.82], [0.81, 0.624, 8.251], [6.348, 6.304, 9.125], [2.162, 3.068, 10.273], [1.06, 7.012, 12.581], [2.168, 0.381, 9.141], [7.698, 5.417, 9.12], [6.835, 10.457, 9.868], [9.857, 3.241, 12.856], [10.101, 1.75, 18.848], [6.649, 8.532, 16.316], [7.153, -0.03, 12.378], [1.712, 0.612, 23.771], [1.621, 9.46, 19.994], [8.662, 8.428, 18.33], [3.461, 7.011, 24.202], [3.461, 9.818, 24.143], [6.96, 9.82, 24.151], [6.963, 1.761, 24.201], [3.462, 4.568, 24.148], [5.217, 3.776, 18.389], [6.972, 3.427, 20.482], [5.352, 8.597, 18.435], [8.702, 4.615, 22.195], [8.789, 3.402, 18.322], [8.71, 7.336, 22.387], [8.711, 0.614, 23.773], [5.21, 9.863, 22.189], [2.607, 5.077, 18.223], [1.397, 8.262, 18.374], [5.176, 9.686, 20.063], [-0.092, 8.426, 20.587], [1.712, 5.863, 23.775], [5.585, 0.925, 15.181], [3.574, 9.587, 15.921], [8.7, 9.864, 22.189], [-0.158, 3.304, 20.53], [6.959, 4.571, 24.156], [5.21, 4.615, 22.194], [5.213, 0.613, 23.774], [0.108, 8.443, 16.198], [8.788, 4.75, 19.909], [3.47, 8.798, 20.568], [3.461, 1.759, 24.201], [-0.038, 3.199, 22.675], [8.836, 4.463, 16.285], [1.647, 4.285, 19.849], [1.709, 4.61, 22.192], [7.168, 0.579, 16.998], [3.463, 8.449, 22.672], [1.712, 2.084, 22.383], [5.212, 7.336, 22.389], [1.709, 9.859, 22.188], [1.525, 9.922, 16.887], [6.754, 7.057, 18.172], [-0.041, 9.818, 24.14], [-0.038, 7.011, 24.201], [2.312, 0.129, 18.53], [8.251, 0.914, 19.437], [-0.038, 8.448, 22.671], [5.211, 0.628, 18.726], [6.962, 3.204, 22.678], [8.827, 9.619, 20.07], [6.963, 7.012, 24.203], [3.462, 3.2, 22.675], [0.244, 5.42, 16.645], [5.372, 9.929, 16.918], [-0.037, 1.76, 24.2], [8.71, 5.865, 23.778], [5.214, 2.086, 22.389], [6.074, 5.76, 16.81], [-0.094, 7.002, 17.804], [5.213, 5.864, 23.779], [8.712, 2.088, 22.387], [-0.04, 4.569, 24.146], [6.959, 8.855, 20.54], [5.335, 4.716, 20.121], [3.48, 3.746, 20.565], [1.712, 7.333, 22.385], [4.824, 6.252, 18.948], [6.961, 8.453, 22.675], [10.38, 1.495, 14.093], [8.676, 9.467, 16.253], [1.681, 1.072, 15.57], [0.094, 5.709, 19.537], [8.547, 5.942, 17.798], [3.825, 7.719, 14.342], [7.138, 5.953, 19.921], [10.145, 3.11, 15.65], [1.246, 2.878, 18.436], [0.112, 0.372, 20.157], [9.661, -0.084, 12.602], [3.534, 2.9, 13.754], [1.621, 3.671, 16.467], [10.216, 0.382, 17.327], [10.094, 6.433, 12.833], [8.333, 0.785, 14.787], [2.201, 6.579, 13.566], [3.46, 0.821, 14.318], [6.748, 2.262, 18.489], [3.643, 6.699, 16.277], [3.8, 3.963, 16.166], [4.281, 5.322, 17.227], [6.772, 1.284, 11.174]]}, "run_times": ["melt and quench of 2 cells with the learned potential PET-MAD, 64 runs (167 atoms): 2,083 to 6,681 s each on 4 vCPUs (AMD EPYC, Intel Xeon).", "r²SCAN relaxation, 128 runs (167 atoms): 107 to 625 s each on 16 vCPUs (AMD EPYC, Intel Xeon).", "HSE06 single point, 4 runs (167 atoms): 434 to 575 s each on 16 vCPUs (AMD EPYC)."]}